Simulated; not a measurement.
{"formula": "SiAsTe3", "space_group": "R-3", "property": "self-trapping of a carrier as a small polaron", "of": {"carrier": "hole"}, "method": {"name": "r²SCAN+rVV10 supercell at one k-point, searched from several distortions in PBEsol, with the carrier's self-interaction avoided by taking its energy from an orbital of the distorted, neutral cell and its forces from a run with a twentieth of it", "program": "VASP 6.6.1, with our DFT code for the permittivities", "known_error": "In 34 cases in oxides and halides, of which only three were free holes, it agreed with measurement on whether a carrier traps itself."}, "notes": ["A starting distortion around a single atom was calculated for Te and As, and for no other element.", "The values leave out spin–orbit coupling.", "The remaining notes are on the crystal's structure and ground state.", "Without spin–orbit coupling, a narrow gap in r²SCAN+rVV10 of a compound of Sb, Te, Hg or Tl can be too wide as well as too narrow.", "With spin–orbit coupling a gap in r²SCAN+rVV10 is usually too narrow, so it needn't be nearer the real one than the gap without."], "structure": {"cell": {"a": 6.964, "c": 21.235}, "sites": [["Si", "6c", 0, 0, 0.0537], ["As", "6c", 0, 0, 0.3317], ["Te", "18f", 0.0026, 0.3488, 0.9127]], "relaxed_in": "r²SCAN+rVV10", "starting_structure": "a guess, made by putting other elements into another crystal's structure, and relaxing or resizing it with learned potentials"}, "values": {"trapping_energy_eV": 0.0}, "ground_state": {"method": "r²SCAN+rVV10", "program": "our DFT code", "energy_above_hull_meV_per_atom": 2, "magnetic_order": "none"}, "notes_on_the_results": {"notes": ["The supercell has 50 atoms, and its images lie 10.7 Å apart. In that cell, at one mean-value k-point, away from Γ, VASP relaxed five starting distortions with PBEsol, in which none bound the hole, and then the likeliest of them with r²SCAN+rVV10. In r²SCAN+rVV10, at that k-point, the undistorted cell's highest filled orbital is 82% on Te and 13% on As, counting only what lies within spheres about the atoms.", "No self-trapped hole was found. From the likeliest starting structure it spread too far to count as localised in both functionals, even when the forces that it exerts on the atoms were artificially increased. So the trapping energy is given as 0. A large polaron, wider than the cell, isn't ruled out."]}, "run_times": {"this_property": ["Our DFT code, r²SCAN single point, 2 runs (10 atoms): 8 s (50 k-points) and 16 s (162 k-points) on 4 vCPUs (AMD EPYC).", "Our DFT code, r²SCAN single point with band energies, 2 runs (10 atoms, 98 k-points): 9 s (bands at 89 k-points) and 10 s (bands at 67 k-points) on 16 vCPUs (AMD EPYC).", "Our DFT code, r²SCAN single point with band energies, 2 runs (10 atoms, 98 k-points): 13 s (bands at 19 k-points) and 18 s (bands at 45 k-points) on 4 vCPUs (AMD EPYC).", "Our DFT code, r²SCAN DFPT Γ-point phonons, permittivity and Born charges with their ground state (10 atoms, 98 k-points, further k-points of its own for the field's response): 1.9 min on 16 vCPUs (AMD EPYC)."]}}